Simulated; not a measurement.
{"formula": "NaCdAs", "space_group": "Pnma", "property": "a calculation that gave no result", "of": {"calculation": "the electrons' response", "settings": {"functional": "hse06"}}, "method": {"name": "the electrons' response in HSE06, for the crystal as relaxed in r²SCAN", "program": "dft"}, "caution": "The crystal's structure or ground state is in some doubt; see the notes after the results.", "structure": {"cell": {"a": 7.549, "b": 4.461, "c": 8.071}, "sites": [["Na", "4c", 0.018, 0.25, 0.1741], ["Cd", "4c", 0.1507, 0.25, 0.5749], ["As", "4c", 0.2782, 0.25, 0.8912]], "relaxed_in": "r²SCAN", "starting_structure": "a measured one from the Crystallography Open Database"}, "ground_state": {"method": "r²SCAN", "program": "dft", "energy_above_hull_meV_per_atom": 0, "magnetic_order": "none"}, "notes_on_the_results": {"notes": ["The hybrid's run starts from a semilocal one with whole bands filled, and that did not reach self-consistency, as can happen where it has no gap.", "The remaining notes are on the crystal's structure and ground state.", "Learned potentials relaxed some other structures of this formula and put them higher, and DFT didn't calculate them, so one may still be lower.", "In r²SCAN, a gap as narrow as this crystal's is often half the real one, or less."]}, "run_times": {"this_calculation": ["HSE06 single point (12 atoms, 45 k-points): 23 s on 16 vCPUs (AMD EPYC).", "HSE06 DFPT permittivity and Born charges with their ground state, with its SCF unconverged, 2 runs (12 atoms, 45 k-points): 19 to 35 s each on 32 vCPUs (AMD EPYC).", "Together these used 35 vCPU-minutes."]}}